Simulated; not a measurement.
{"formula": "AlN", "space_group": "P6_3mc", "property": "a dopant's or impurity's charge states, levels and formation energy", "of": {"defect": "H on N's site"}, "series": ["Guests on N's site in AlN (P6_3mc)", "H on N's site in different crystals"], "results": {"r²SCAN": {"method": {"name": "r²SCAN supercell at one k-point, searched from several starting structures in PBEsol, corrected for its size, and set against HSE06's band edges, with the energies of the states that are stable or nearly so from a larger supercell of 156 atoms", "program": "VASP 6.6.1 for the supercells and the alignment of the band edges, and our DFT code for the host's permittivities, gap in HSE06 and competing phases, with our own scripts for the search, the relaxations and the size correction", "known_error": "As it's run here, against 16 measured levels of s and p elements on a site (12 in Si or Ge), this method was 0.09 eV off on average, or 7% of the gap (34% at worst), where guessing mid-gap is 31% off. That passed our mark. It gave no value for 2 more. The tests of the method as it's run here weren't blind: the calculation, and our rules for which values count, were refined after results on those cases had been seen, though nothing was fitted to them. Formation energies were checked only for 8 interstitial 3d metals in Si, and were 0.43 eV (16%) from measured ones on average, and mostly too low.", "formation_energies": "They are VASP's, all lowered by 0.19 eV, which is our DFT code's difference from it on single points at a charge of +2, each with its own elements. That is because VASP's PAW files here are lighter."}, "values": {"host_band_gap_in_HSE06_eV": 5.6, "stable_charges": [2, 0, -1, -2], "transition_levels": [{"charges": "+2/0", "above_valence_band_eV": 3.24, "below_conduction_band_eV": 2.35}, {"charges": "0/-1", "above_valence_band_eV": 4.86, "below_conduction_band_eV": 0.74}, {"charges": "-1/-2", "above_valence_band_eV": 5.35, "below_conduction_band_eV": 0.24}], "formation_energy_with_fermi_level_at_valence_band_top_eV": {"+2": -2.8, "+1": 0.61, "0": 3.68, "-1": 8.54, "-2": 13.9, "-3": 19.76}, "formation_energy_with_fermi_level_in_mid_gap_eV": 2.79, "growth_for_these_energies": {"favours_the_defect": "most", "chemical_potentials_from_elements_at_0_K_eV": {"H": -0.71, "N": -3.26}, "in_equilibrium_with": ["elemental Al", "H₂ gas at 1000 K and 1 bar"]}, "unpaired_electrons": {"+2": 0, "0": 0, "-1": 1, "-2": null}, "capture_of_a_carrier": {"charge_before": 0, "captures": "hole", "zero_phonon_line_eV": 3.07, "relaxation_energy_eV": 1.62, "mean_phonon_energy_meV": null, "huang_rhys_factor": null, "classical_barrier_to_nonradiative_capture_eV": null, "emission_peak_if_radiative_eV": 1.45, "emission_width_at_300_K_eV": 0.79}}, "bader_charges": {"method": "Bader's partition of r²SCAN's density in our DFT code, on VASP's structures and spins, in units of e. They are usually much smaller than formal charges.", "doubt": "For this defect, or for many in silicon, our DFT code warned of the partition, or left some electrons in basins without a nucleus. So all these charges may be far off.", "by_the_cell's_charge": {"+2": {"guest": -0.88, "atom_that_it_replaces": -2.5, "nearest_neighbours": [{"element": "Al", "count": 3, "mean_charge": 2.46, "in_the_perfect_crystal": 2.5}]}, "0": {"guest": -0.99, "atom_that_it_replaces": -2.5, "nearest_neighbours": [{"element": "Al", "count": 2, "mean_charge": 2.41, "in_the_perfect_crystal": 2.5}]}, "−1": {"guest": -1.03, "atom_that_it_replaces": -2.5, "nearest_neighbours": [{"element": "Al", "count": 3, "mean_charge": 2.13, "in_the_perfect_crystal": 2.5}]}, "−2": {"guest": -0.99, "atom_that_it_replaces": -2.5, "nearest_neighbours": [{"element": "Al", "count": 3, "mean_charge": 2.16, "in_the_perfect_crystal": 2.5}]}}}, "second_code": {"method": "Our DFT code repeated the stable states in r²SCAN as single points on VASP's structures and spins, with its own PAW files and its own energies of the elements. It then searched each for a lower electronic state, with the spin free and the atoms held. The structures, the band edges, any change in a larger supercell and any hydrogen-like estimate are taken from the first calculation, so those aren't checked.", "levels_above_valence_band": {"(+2/0)": {"VASP_eV": 3.24, "dft_eV": 3.26, "difference_as_percent_of_the_gap": 0.3}, "(0/−1)": {"VASP_eV": 4.86, "dft_eV": 4.86, "difference_as_percent_of_the_gap": 0.0}, "(−1/−2)": {"VASP_eV": 5.35, "dft_eV": 5.34, "difference_as_percent_of_the_gap": -0.2}}, "formation_energy_from_the_elements_in_mid_gap": {"VASP_eV": 5.53, "dft_eV": 5.34, "difference_as_percent": -3.4}, "search_by_charge": {"+2": "It found no state more than 0.05 eV lower.", "0": "It found no state more than 0.05 eV lower.", "−1": "It found no state more than 0.05 eV lower.", "−2": "It found no state more than 0.05 eV lower."}}, "g0w0": {"method": "Our DFT code ran G₀W₀ from r²SCAN, without spin–orbit coupling, on the host's own cell, with a k-mesh of 5×5×3, and on the defect's closed shells, with the supercell's 64 sites and one k-point. A closed shell's quasiparticle gives the level with the atoms held, and our own code corrects that for the cell's size, taking its charge as a point. VASP's energy of the relaxation that follows is added where an electron leaves, and subtracted where one arrives. A level that takes several electrons at once is the mean of its steps. These levels weren't converged in the cell's size or checked against measurements, and a d or f level can depend strongly on the functional from which G₀W₀ starts.", "host's_gap_eV": 6.4, "levels": {"(+2/0)": {"r²SCAN's_level_as_percent_of_HSE06's_gap": 58, "G₀W₀'s_level_above_its_valence_band_eV": 3.54, "as_percent_of_its_gap": 55, "steps": [{"from_charge": 2, "to_charge": 1, "G₀W₀'s_level_with_the_atoms_held_eV": 5.06, "r²SCAN's_relaxation_energy_eV": 1.18, "change_in_a_larger_supercell_eV": -0.02}, {"from_charge": 0, "to_charge": 1, "G₀W₀'s_level_with_the_atoms_held_eV": 1.62, "r²SCAN's_relaxation_energy_eV": 1.62, "change_in_a_larger_supercell_eV": -0.01}]}, "(0/−1)": {"r²SCAN's_level_as_percent_of_HSE06's_gap": 87, "G₀W₀'s_level_above_its_valence_band_eV": 5.3, "as_percent_of_its_gap": 83, "steps": [{"from_charge": 0, "to_charge": -1, "G₀W₀'s_level_with_the_atoms_held_eV": 6.13, "doubt": "Relaxed from its copy nearest the initial structure, the final state lies 0.06 eV higher in this supercell, so the relaxation energy is unsure by at least that difference.", "change_in_a_larger_supercell_eV": 0.08}]}, "(−1/−2)": {"r²SCAN's_level_as_percent_of_HSE06's_gap": 96, "G₀W₀'s_level_above_its_valence_band_eV": 5.6, "as_percent_of_its_gap": 87, "steps": [{"from_charge": -2, "to_charge": -1, "G₀W₀'s_level_with_the_atoms_held_eV": 4.82, "r²SCAN's_relaxation_energy_eV": 0.74, "change_in_a_larger_supercell_eV": 0.04}]}}}}, "HSE06": {"method": {"name": "HSE06 supercell at one k-point, with the atoms relaxed from where r²SCAN left them after a search in PBEsol, and corrected for its size, with r²SCAN's changes of energy in a larger supercell of 156 atoms", "program": "Our DFT code, after the semilocal runs in VASP 6.6.1, with our own scripts for the search, the relaxations and the size correction", "known_error": "As it's run here, against 18 measured levels of s and p elements on a site (13 in Si or Ge), this method was 0.08 eV off on average, or 9% of the gap (36% at worst), and mostly too high, where guessing mid-gap is 32% off. That passed our mark. The tests of the method as it's run here weren't blind: the calculation, and our rules for which values count, were refined after results on those cases had been seen, though nothing was fitted to them."}, "values": {"host_band_gap_eV": 5.6, "stable_charges": [2, 0, -1, -2], "transition_levels": [{"charges": "+2/0", "above_valence_band_eV": 3.17, "below_conduction_band_eV": 2.43}, {"charges": "0/-1", "above_valence_band_eV": 4.85, "below_conduction_band_eV": 0.75}, {"charges": "-1/-2", "above_valence_band_eV": 5.18, "below_conduction_band_eV": 0.42}]}}, "DD-RSH-CAM": {"method": {"name": "DD-RSH-CAM supercell at one k-point, with the atoms relaxed from where r²SCAN left them after a search in PBEsol, and corrected for its size, with r²SCAN's changes of energy in a larger supercell of 156 atoms", "program": "Our DFT code, after the semilocal runs in VASP 6.6.1, with our own scripts for the search, the relaxations and the size correction", "known_error": "As it's run here, against 16 measured levels of s and p elements on a site (13 in Si or Ge), this method was 0.10 eV off on average, or 10% of the gap (42% at worst), and mostly too high, where guessing mid-gap is 31% off. That passed our mark. It gave no value for 2 more. The tests of the method as it's run here weren't blind: the calculation, and our rules for which values count, were refined after results on those cases had been seen, though nothing was fitted to them."}, "values": {"host_band_gap_eV": 6.4, "stable_charges": [2, 0, -1, -2], "transition_levels": [{"charges": "+2/0", "above_valence_band_eV": 3.82, "below_conduction_band_eV": 2.58}, {"charges": "0/-1", "above_valence_band_eV": 5.51, "below_conduction_band_eV": 0.88}, {"charges": "-1/-2", "above_valence_band_eV": 5.84, "below_conduction_band_eV": 0.55}]}}}, "formation_energy_from_the_elements_in_mid_gap": {"about": "The guest comes from its element at 0 K, and any atom that it replaces returns to its own, so no compound limits their chemical potentials. The Fermi level is in the middle of HSE06's gap, and each method has its own lowest charge there. The elements have r²SCAN's structures and magnetic orders in each method, but for weak moments and moves worth under 0.05 eV, and any change that r²SCAN found in a larger supercell is added in each. Unless it's noted otherwise, the r²SCAN and rev-vdW-DF2 values are VASP's, shifted by our DFT code's difference from it on single points in r²SCAN. The HSE06 value comes from the same code and supercells as its levels, with no dispersion forces. The rev-vdW-DF2 value comes from single points in VASP on r²SCAN's structures and spins, at each charge within 0.5 eV of the lowest in r²SCAN. HSE06's and rev-vdW-DF2's formation energies haven't been checked against measurements.", "r²SCAN": {"program": "VASP, shifted towards our DFT code", "charge": 2, "energy_eV": 5.34}, "HSE06": {"program": "our DFT code", "charge": 2, "energy_eV": 5.23, "by_charge_with_fermi_level_at_valence_band_top_eV": {"+2": -0.37, "0": 5.96, "−1": 10.81, "−2": 15.99}}, "rev-vdW-DF2": {"program": "VASP, shifted towards our DFT code", "charge": 2, "energy_eV": 5.28}, "agreement": {"on_the_sign": "they agree", "spread_eV": 0.11, "spread_as_percent_of_the_mean_size": 2}}, "explaining_quantities": {"about": "These are for the first supercell, and the charges that came out stable, except those whose energy is only an estimate. Each functional relaxes from the last one's structure, and stops once it's predicted to gain under 8 meV more (16 in r²SCAN, after its first step), so distances may be a few hundredths of an Å off its own minimum, or still the last one's. One k-point can split bonds that should be equal, by as much as 6% for a soft centre in a narrow gap, and so a splitting of that size doesn't show a real distortion. A guest's move off its site may be false too. Orbitals are Kohn–Sham ones at the supercell's one k-point, which misses the band edges, and count from that functional's own valence-band top with no correction for the cell's charge, so they aren't transition levels. The nearest atoms needn't all be bonded.", "host_band_edges_on_r²SCAN's_structure_with_the_mean_potentials_aligned": {"r²SCAN": {"valence_band_top_eV": 0.0, "conduction_band_bottom_eV": 4.91}, "HSE06": {"valence_band_top_eV": -0.65, "conduction_band_bottom_eV": 4.95}}, "host_static_permittivity_in_r²SCAN_principal_values": [7.8, 7.8, 9.2], "r²SCAN": {"moments_and_shares": "within VASP's atomic spheres", "nearest_atoms_of_the_replaced_atom_Å": {"Al": [1.89, 1.89, 1.89, 1.9]}, "by_charge": {"+2": {"nearest_atoms_Å": {"Al": [2.03, 2.04, 2.04, 2.51]}, "guest_off_its_site_Å": 0.15, "largest_move_of_a_host_atom_Å": 0.46, "the_cell's_moment_μB": 0, "highest_filled_orbital": {"eV": -0.23, "percent_on_the_guest": 0}, "lowest_empty_orbital": {"eV": 4.43, "percent_on_the_guest": 3}}, "0": {"nearest_atoms_Å": {"Al": [1.62, 1.62, 2.09], "N": [2.3]}, "guest_off_its_site_Å": 1.73, "largest_move_of_a_host_atom_Å": 0.11, "the_cell's_moment_μB": 0, "highest_filled_orbital": {"eV": 1.42, "percent_on_the_guest": 20}, "lowest_empty_orbital": {"eV": 4.64, "percent_on_the_guest": 0}}, "-1": {"nearest_atoms_Å": {"Al": [1.69, 1.92, 1.94], "N": [2.35]}, "guest_off_its_site_Å": 1.34, "largest_move_of_a_host_atom_Å": 0.17, "the_cell's_moment_μB": 1, "moment_on_the_guest_μB": 0.0, "highest_filled_orbital": {"eV": 3.23, "percent_on_the_guest": 1}, "lowest_empty_orbital": {"eV": 4.71, "percent_on_the_guest": 1}}, "-2": {"is_settled": false, "nearest_atoms_Å": {"Al": [1.73, 1.85, 1.86], "N": [2.36]}, "guest_off_its_site_Å": 1.31, "largest_move_of_a_host_atom_Å": 0.25, "the_cell's_moment_μB": 0, "highest_filled_orbital": {"eV": 3.51, "percent_on_the_guest": 1}, "lowest_empty_orbital": {"eV": 4.8, "percent_on_the_guest": 1}}}}, "HSE06": {"moments_and_shares": "Hirshfeld's and Voronoi's, in our DFT code", "nearest_atoms_of_the_replaced_atom_Å": {"Al": [1.89, 1.89, 1.89, 1.9]}, "by_charge": {"+2": {"nearest_atoms_Å": {"Al": [2.03, 2.03, 2.04, 2.5]}, "guest_off_its_site_Å": 0.14, "largest_move_of_a_host_atom_Å": 0.47, "the_cell's_moment_μB": 0, "highest_filled_orbital": {"eV": -0.25, "percent_on_the_guest": 0}, "lowest_empty_orbital": {"eV": 5.16, "percent_on_the_guest": 24}}, "0": {"nearest_atoms_Å": {"Al": [1.64, 1.65, 2.09], "N": [2.29]}, "guest_off_its_site_Å": 1.76, "largest_move_of_a_host_atom_Å": 0.1, "the_cell's_moment_μB": 0, "highest_filled_orbital": {"eV": 1.61, "percent_on_the_guest": 17}, "lowest_empty_orbital": {"eV": 5.35, "percent_on_the_guest": 5}}, "-1": {"nearest_atoms_Å": {"Al": [1.71, 1.94, 1.96], "N": [2.32]}, "guest_off_its_site_Å": 1.39, "largest_move_of_a_host_atom_Å": 0.17, "the_cell's_moment_μB": 1, "moment_on_the_guest_μB": 0.03, "highest_filled_orbital": {"eV": 3.61, "percent_on_the_guest": 8}, "lowest_empty_orbital": {"eV": 5.31, "percent_on_the_guest": 7}}, "-2": {"nearest_atoms_Å": {"Al": [1.75, 1.86, 1.88], "N": [2.32]}, "guest_off_its_site_Å": 1.36, "largest_move_of_a_host_atom_Å": 0.25, "the_cell's_moment_μB": 0, "highest_filled_orbital": {"eV": 3.79, "percent_on_the_guest": 7}, "lowest_empty_orbital": {"eV": 5.56, "percent_on_the_guest": 6}}}}, "DD-RSH-CAM": {"moments_and_shares": "Hirshfeld's and Voronoi's, in our DFT code", "nearest_atoms_of_the_replaced_atom_Å": {"Al": [1.89, 1.89, 1.89, 1.9]}, "by_charge": {"+2": {"nearest_atoms_Å": {"Al": [2.05, 2.05, 2.05, 2.53]}, "guest_off_its_site_Å": 0.14, "largest_move_of_a_host_atom_Å": 0.48, "the_cell's_moment_μB": 0, "highest_filled_orbital": {"eV": -0.26, "percent_on_the_guest": 0}, "lowest_empty_orbital": {"eV": 6.18, "percent_on_the_guest": 24}}, "0": {"nearest_atoms_Å": {"Al": [1.64, 1.65, 2.09], "N": [2.3]}, "guest_off_its_site_Å": 1.75, "largest_move_of_a_host_atom_Å": 0.11, "the_cell's_moment_μB": 0, "highest_filled_orbital": {"eV": 1.87, "percent_on_the_guest": 16}, "lowest_empty_orbital": {"eV": 6.35, "percent_on_the_guest": 5}}, "-1": {"nearest_atoms_Å": {"Al": [1.95, 1.96], "N": [2.34]}, "guest_off_its_site_Å": 1.37, "largest_move_of_a_host_atom_Å": 0.16, "the_cell's_moment_μB": 1, "moment_on_the_guest_μB": 0.03, "highest_filled_orbital": {"eV": 3.88, "percent_on_the_guest": 8}, "lowest_empty_orbital": {"eV": 6.32, "percent_on_the_guest": 7}}, "-2": {"nearest_atoms_Å": {"Al": [1.74, 1.87, 1.89], "N": [2.34]}, "guest_off_its_site_Å": 1.34, "largest_move_of_a_host_atom_Å": 0.25, "the_cell's_moment_μB": 0, "highest_filled_orbital": {"eV": 4.05, "percent_on_the_guest": 7}, "lowest_empty_orbital": {"eV": 6.54, "percent_on_the_guest": 6}}}}}, "structure": {"host": {"relaxed_in": "r²SCAN", "relaxed_by": "our DFT code", "cell": {"a": 3.107, "c": 4.979}, "sites": [["Al", "2b", "1/3", "2/3", 0], ["N", "2b", "1/3", "2/3", 0.3816]], "starting_structure": "a measured one from the Crystallography Open Database"}, "defect_in_r²SCAN": {"supercell_vectors_Å": [[7.768, 2.691, -4.979], [-1.554, 8.072, -4.979], [7.768, 2.691, 4.979]], "the_16_nearest_atoms_from_the_guest_by_charge_Å": {"+2": [["Al", 0.0, 1.96, 0.51], ["Al", -1.7, -0.99, 0.52], ["Al", 1.71, -0.99, 0.52], ["Al", 0.0, 0.0, -2.51], ["N", 0.0, 1.78, 2.36], ["N", -1.54, -0.89, 2.36], ["N", 1.54, -0.89, 2.36], ["Al", 0.0, 0.0, 2.98], ["N", 1.56, 2.67, -0.15], ["N", -1.55, 2.68, -0.15], ["N", -1.54, -2.69, -0.15], ["N", -3.1, 0.0, -0.15], ["N", 3.1, 0.0, -0.15], ["N", 1.55, -2.69, -0.15], ["N", 0.0, 1.81, -2.64], ["N", -1.57, -0.91, -2.64]], "0": [["Al", 0.36, -1.55, -0.31], ["Al", -1.17, 1.08, -0.32], ["Al", 1.78, 1.02, -0.36], ["N", 0.31, 2.05, -1.0], ["N", 1.93, -0.76, -1.0], ["N", 0.3, -1.66, 1.59], ["N", -1.29, 1.09, 1.59], ["Al", -1.25, -0.72, 2.14], ["N", 1.83, 1.06, 1.55], ["Al", 1.84, -0.73, 2.14], ["Al", 0.28, 1.97, 2.14], ["Al", -1.3, -0.74, -2.87], ["Al", -2.83, -1.62, -0.41], ["Al", 0.3, 1.98, -2.87], ["Al", 1.87, -0.73, -2.87], ["N", 0.29, -3.36, -0.94]], "-1": [["Al", 0.96, -0.56, -1.27], ["Al", 0.9, 1.07, 1.31], ["Al", -0.49, -1.33, 1.32], ["N", -0.58, 2.16, 0.72], ["N", -2.17, -0.59, 0.72], ["Al", -0.54, 2.09, -1.18], ["N", -0.58, -1.5, -1.86], ["N", 1.01, 1.25, -1.86], ["Al", -2.09, -0.58, -1.18], ["Al", -2.11, 1.21, 1.29], ["N", -2.11, 1.21, -1.78], ["Al", 2.49, -1.44, 1.28], ["N", 2.49, 2.05, 0.71], ["N", -0.54, -3.19, 0.71], ["N", 2.55, -1.48, -1.83], ["Al", 2.53, 2.1, -1.2]], "-2, not settled": [["Al", 1.04, -0.57, -1.25], ["Al", 0.85, 1.02, 1.28], ["Al", -0.48, -1.24, 1.3], ["N", -0.58, 2.19, 0.65], ["N", -2.19, -0.58, 0.65], ["Al", -2.08, -0.57, -1.24], ["N", -0.56, -1.47, -1.93], ["Al", -0.54, 2.1, -1.24], ["N", 1.0, 1.25, -1.94], ["Al", -2.08, 1.21, 1.23], ["Al", 2.45, -1.39, 1.14], ["N", -2.11, 1.23, -1.84], ["N", -0.54, -3.15, 0.66], ["N", 2.47, 2.06, 0.65], ["Al", -0.55, -3.21, -1.25], ["Al", 2.51, 2.1, -1.25]]}}}, "notes": {"on all the methods": ["Charges from +2 to −4 were calculated, in a supercell of 64 atoms whose images lie 9.6 Å apart. There, at one mean-value k-point, away from Γ, VASP relaxed 109 defect structures with PBEsol, and then, with r²SCAN, the best at each charge that the defect held. A relaxation stops, often at its first step in the second functional, once it is predicted to gain under 4 meV more in the first or 8 meV in the second (16 after its first step), and that gain is counted. One that runs out of steps may have up to 50 meV left. The size correction (after Kumagai and Oba) uses a static permittivity of 7.8 to 9.2 by axis. Of the structures in PBEsol, 64 began from random distortions, at charges of +2, +1, 0, −1, −2 and −3. Where PBEsol left other forms near the best there, the lowest few were relaxed in r²SCAN too. Last, eleven in PBEsol began from the best structure of a nearby charge. That stage found no clearly lower state that is counted. Since the first supercell's size can decide between close structures, three more of them, at charges of −1 and −2, were relaxed in r²SCAN in a larger one too. No clearly lower state came of that.", "Only the nearest neighbours are listed, so longer bonds may be left out.", "Every value leaves out spin–orbit coupling, which in r²SCAN hardly changes the host's gap.", "The host was relaxed with its symmetry kept. On a coarser k-mesh that both codes took, VASP's gap with the supercell's PAW files differs from our DFT code's in HSE06 by −0.013 eV (−0.2%), and in DD-RSH-CAM by −0.056 eV (−0.9%). The conduction-band bottom is set by our DFT code's gap, so depths below it from VASP's cells would change by as much against VASP's own.", "DD-RSH-CAM's share of exact exchange comes from the electronic permittivity in r²SCAN, and wasn't made self-consistent. Fitted to the screening in the random-phase approximation on r²SCAN's bands, its inverse range is 1.43 Å⁻¹.", "The search can still miss a lower structure. In 91 settled defects of a random sample, twelve further random starting structures at each charge that they held lowered the least energy at some Fermi level by over 0.1 eV in 11, in r²SCAN's first supercell. The median of those falls was 0.4 eV (17% of the gap), and the largest 1.9 eV. Counting unstable charges too, 27 of 424 states fell by over 0.1 eV. This record's values include no such further random structures.", "To scale any error here, 0.1 eV is 1.8% of this crystal's gap in HSE06. The tests and other runs of ours that the methods' notes cite mostly used earlier builds of the programs."], "on r²SCAN": ["Aligned by the mean electrostatic potential, HSE06's valence-band top lies 0.65 eV below r²SCAN's, and its conduction-band bottom 0.04 eV above r²SCAN's, whose gap is 4.91 eV with the supercell's settings. Unless it is said below, a deep level stays put while those edges move, so its depth changes by that edge's shift.", "With r²SCAN, VASP also relaxed the states that are stable or nearly so in a larger supercell, of 156 atoms whose images lie 12.3 Å apart, and corrected them likewise. That changed their energies by +0.02 eV at +2, 0.00 eV at +1, −0.01 eV at 0, +0.07 eV at −1, +0.11 eV at −2 and +0.10 eV at −3. The results include those changes, while the structures and the relaxation that follows a capture are the first cell's. Any other charge takes the change of the nearest one that was repeated. Counting from the valence-band top, the first cell alone gave (+2/0) at 3.26 eV; (0/−1) at 4.79 eV; (−1/−2) at 5.31 eV.", "The level (+2/0) takes more than one electron at once (negative U), and there the charge +1 lies 0.17 eV higher.", "At a charge of +2, it has 3 Al at 2.03 Å, where N had 4 Al at 1.89 Å (of which 1 Al is now 2.51 Å away). At a charge of 0, it has 2 Al at 1.62 Å, where N had 4 Al at 1.89 Å (of which 2 Al are now 3.24 to 3.28 Å away), and lies 1.7 Å off the site. At a charge of −1, with one unpaired electron and 62% of the atoms' spin on three Al and three N, it has 3 Al at 1.69 to 1.94 Å, where N had 4 Al at 1.89 Å (of which 1 Al is now 3.15 Å away), and lies 1.3 Å off the site. At a charge of −2, it has 3 Al at 1.73 to 1.86 Å, where N had 4 Al at 1.89 Å (of which 1 Al is now 3.04 Å away), and lies 1.3 Å off the site.", "At a charge of 0 the defect can capture a hole from the valence-band top, which frees 3.07 eV. The atoms then rearrange, by 2.9 amu^½ Å in mass-weighted distance, and give 1.62 eV to phonons, so the emission peaks at 1.45 eV. Of that relaxation, 0.24 eV is the correction for the cell's size, mostly for the ions' polarisation beyond it. The motion and its forces are only those within the cell. An atom moves by 1.5 Å or more, even to the nearest copy of the final structure. Any error in HSE06's gap passes into these energies. This capture is at the level (+1/0), 3.07 eV above the valence-band top and 2.52 eV below the conduction-band bottom. That isn't among the levels above, since the state at a charge of +1 misses being stable by 0.17 eV where it comes nearest. In that state, with one unpaired electron and 79% of the atoms' spin on two Al, one H and four N, it has 2 Al at 1.76 to 1.81 Å, where N had 4 Al at 1.89 Å (of which 2 Al are now 2.34 to 2.40 Å away), and lies 0.6 Å off the site. One pair of parabolas doesn't describe so long a move, so the phonons' energy, the Huang–Rhys factor and the barrier can't be trusted. In our tests of an earlier version of this method in GaN, emission peaks were 0.15 to 0.9 eV too low, or 4 to 26% of its gap.", "The spin isn't settled, since in the first supercell, with two unpaired electrons the charge of −2 lies only about 0.05 eV higher than with none. That near the conduction-band bottom, and at so high a charge, (−1/−2) may not lie in the gap at all, given the error of the correction for the cell's size.", "With the Fermi level at the valence-band top, the formation energy is 26.15 eV at a charge of −4. By these runs that charge is never stable, and in a larger cell the defect may not keep it.", "H₂ and N₂ are taken as no richer than at 1000 K and 1 bar, and all else is at 0 K. With the Fermi level less than 1.40 eV above the valence-band top its energy is below zero, so it would form until it had pushed the Fermi level back.", "The size correction reaches 2.3 eV in the first supercell, so the energy at a charge of −3 is less sure. HSE06 often makes so wide a gap too narrow, by a few tenths of an eV or, in the widest, by over 2 eV, so levels may lie further from one edge or both than is given, and one just inside the true gap may be missed. The edges' error also passes into the formation energies of charged states, and of those with a shallow or localised carrier.", "The chemical potentials rest on energies at 0 K in r²SCAN, by our DFT code, of the elements, the host and any competing phases, each relaxed within its symmetry and searched for lower magnetic states in small cells. Those phases were picked from lists of known and predicted crystals by earlier calculations and learned potentials' estimates, so one may have been missed. Unmeasured cells that seem to be only the host with a little of the guest weren't counted."], "on HSE06": ["Our DFT code then relaxed the perfect cell and eight of the defect's structures in HSE06, on the same lattice. The perfect cell's atoms hardly moved. The valence-band top and the gap of 5.60 eV are HSE06's by our DFT code for the crystal's own cell, whose atoms were relaxed likewise, but on a k-mesh and with its symmetry kept. That hardly changed the gap.", "At each structure's end our DFT code searched for a lower electronic state, with the net spin free. The atoms were held in that search, so it can miss a state that is lower only once they have moved. For the states that count it found none more than 0.03 eV lower.", "With r²SCAN, VASP also relaxed the states that are stable or nearly so in a larger supercell, of 156 atoms whose images lie 12.3 Å apart, and corrected them likewise. That changed their energies by +0.02 eV at +2, 0.00 eV at +1, −0.01 eV at 0, +0.07 eV at −1, +0.11 eV at −2 and +0.10 eV at −3. HSE06 wasn't run in that cell, and its energies at those charges are given the same changes. Any other charge takes the change of the nearest one that was repeated.", "As the Fermi level rises through the gap, the defect's charge goes from +2 to 0, then −1, then −2. (+2/0) lies 3.17 eV above the valence-band top and 2.43 eV below the conduction-band bottom. It takes more than one electron at once (negative U), and there the charge +1 lies 0.24 eV higher. (0/−1) lies 4.85 eV above the valence-band top and 0.75 eV below the conduction-band bottom. (−1/−2) lies 5.18 eV above the valence-band top and 0.42 eV below the conduction-band bottom.", "Counting from the valence-band top, the study from r²SCAN's energies, in the same gap, has (+2/0) at 3.24 eV; (0/−1) at 4.86 eV; (−1/−2) at 5.35 eV.", "At a charge of +2, it has 3 Al at 2.03 Å, where N had 4 Al at 1.89 Å (of which 1 Al is now 2.50 Å away). At a charge of 0, it has 2 Al at 1.64 Å, where N had 4 Al at 1.89 Å (of which 2 Al are now 3.27 Å away), and lies 1.8 Å off the site. At a charge of −1, with one unpaired electron and 51% of the atoms' spin on four Al, it has 3 Al at 1.71 to 1.96 Å, where N had 4 Al at 1.89 Å (of which 1 Al is now 3.18 Å away), and lies 1.4 Å off the site. At a charge of −2, it has 3 Al at 1.75 to 1.88 Å, where N had 4 Al at 1.89 Å (of which 1 Al is now 3.09 Å away), and lies 1.4 Å off the site.", "The defect's own relaxation in HSE06 gained 0.00 eV at +2, 0.01 eV at +1, 0.01 eV at 0, 0.01 eV at −1, 0.01 eV at −2, 0.01 eV at −3 and 0.01 eV at −4.", "The following capture's numbers are only for information, and aren't settled, since one of its two states isn't counted as stable. At a charge of 0 the defect can capture a hole from the valence-band top, which frees 2.92 eV. Of that relaxation, 0.25 eV is the correction for the cell's size, mostly for the ions' polarisation beyond it. The motion and its forces are only those within the cell. An atom moves by 1.5 Å or more, even to the nearest copy of the final structure. By the forces that set off that motion, the phonons' mean energy is 56 meV, and so the Huang–Rhys factor is 30. That makes the band 0.72 eV wide at half its height in the cold, and 0.81 eV at 300 K. The two states' parabolas cross 0.23 eV up, which is the classical barrier to capture without light. Any error in HSE06's gap passes into these energies. This capture is at the level (+1/0), 2.92 eV above the valence-band top and 2.67 eV below the conduction-band bottom. That isn't among the levels above, since the state at a charge of +1 misses being stable by 0.24 eV where it comes nearest. In that state, with one unpaired electron and 43% of the atoms' spin on two Al, it has 2 Al at 1.76 to 1.80 Å, where N had 4 Al at 1.89 Å (of which 2 Al are now 2.39 to 2.44 Å away), and lies 0.6 Å off the site.", "HSE06 often makes so wide a gap too narrow, by a few tenths of an eV or, in the widest, by over 2 eV, so levels may lie further from one edge or both than is given, and one just inside the true gap may be missed."], "on DD-RSH-CAM": ["Our DFT code then relaxed the perfect cell and eight of the defect's structures in DD-RSH-CAM, on the same lattice. The perfect cell's atoms hardly moved. The valence-band top and the gap of 6.40 eV are DD-RSH-CAM's by our DFT code for the crystal's own cell, whose atoms were relaxed likewise, but on a k-mesh and with its symmetry kept. That hardly changed the gap. DD-RSH-CAM's share of exact exchange falls from 100% at short range to 24% at long range, which is the inverse of the crystal's electronic permittivity, and is half way between at 0.3 Å.", "At each structure's end our DFT code searched for a lower electronic state, with the net spin free. The atoms were held in that search, so it can miss a state that is lower only once they have moved. For the states that count it found none more than 0.03 eV lower.", "With r²SCAN, VASP also relaxed the states that are stable or nearly so in a larger supercell, of 156 atoms whose images lie 12.3 Å apart, and corrected them likewise. That changed their energies by +0.02 eV at +2, 0.00 eV at +1, −0.01 eV at 0, +0.07 eV at −1, +0.11 eV at −2 and +0.10 eV at −3. DD-RSH-CAM wasn't run in that cell, and its energies at those charges are given the same changes. Any other charge takes the change of the nearest one that was repeated.", "As the Fermi level rises through the gap, the defect's charge goes from +2 to 0, then −1, then −2. (+2/0) lies 3.82 eV above the valence-band top and 2.58 eV below the conduction-band bottom. It takes more than one electron at once (negative U), and there the charge +1 lies 0.24 eV higher. (0/−1) lies 5.51 eV above the valence-band top and 0.88 eV below the conduction-band bottom. (−1/−2) lies 5.84 eV above the valence-band top and 0.55 eV below the conduction-band bottom.", "Counting from the valence-band top, the study from r²SCAN's energies, in HSE06's gap of 5.6 eV, has (+2/0) at 3.24 eV; (0/−1) at 4.86 eV; (−1/−2) at 5.35 eV. That puts (+2/0) 2.35 eV, (0/−1) 0.73 eV and (−1/−2) 0.24 eV below HSE06's conduction-band bottom.", "At a charge of +2, it has 3 Al at 2.05 Å, where N had 4 Al at 1.89 Å (of which 1 Al is now 2.53 Å away). At a charge of 0, it has 2 Al at 1.65 Å, where N had 4 Al at 1.89 Å (of which 2 Al are now 3.28 Å away), and lies 1.7 Å off the site. At a charge of −1, with one unpaired electron and 50% of the atoms' spin on four Al, it has 3 Al at 1.70 to 1.96 Å, where N had 4 Al at 1.89 Å (of which 1 Al is now 3.18 Å away), and lies 1.4 Å off the site. At a charge of −2, it has 3 Al at 1.74 to 1.89 Å, where N had 4 Al at 1.89 Å (of which 1 Al is now 3.09 Å away), and lies 1.3 Å off the site.", "The defect's own relaxation in DD-RSH-CAM gained 0.01 eV at +2, 0.02 eV at +1, 0.01 eV at 0, 0.01 eV at −1, 0.01 eV at −2, 0.01 eV at −3 and 0.02 eV at −4.", "The following capture's numbers are only for information, and aren't settled, since one of its two states isn't counted as stable. At a charge of 0 the defect can capture a hole from the valence-band top, which frees 3.57 eV. The atoms then rearrange, by 3.0 amu^½ Å in mass-weighted distance, and give 1.70 eV to phonons, so the emission peaks at 1.87 eV. Of that relaxation, 0.25 eV is the correction for the cell's size, mostly for the ions' polarisation beyond it. The motion and its forces are only those within the cell. An atom moves by 1.5 Å or more, even to the nearest copy of the final structure. By the forces that set off that motion, the phonons' mean energy is 60 meV, and so the Huang–Rhys factor is 28. That makes the band 0.75 eV wide at half its height in the cold, and 0.83 eV at 300 K. The two states' parabolas cross 0.52 eV up, which is the classical barrier to capture without light. Any error in DD-RSH-CAM's gap passes into these energies. This capture is at the level (+1/0), 3.57 eV above the valence-band top and 2.83 eV below the conduction-band bottom. That isn't among the levels above, since the state at a charge of +1 misses being stable by 0.24 eV where it comes nearest. In that state, with one unpaired electron and 43% of the atoms' spin on two Al, it has 2 Al at 1.76 to 1.81 Å, where N had 4 Al at 1.89 Å (of which 2 Al are now 2.42 to 2.47 Å away), and lies 0.6 Å off the site."]}, "run_times": ["HSE06 single point, with a search for lower states, in our DFT code, 2 runs (64 atoms): 76 to 83 s each on 8 vCPUs (AMD EPYC).", "HSE06 relaxation, with a search for lower states, in our DFT code, 10 runs (64 atoms): 78 to 966 s each on 8 vCPUs (AMD EPYC, Intel Xeon).", "HSE06 band edges of the host in our DFT code, 2 runs (4 atoms): 5 to 7 s each on 16 vCPUs (AMD EPYC, Intel Xeon).", "HSE06 relaxation of the host's own cell in our DFT code (4 atoms): 16 s on 8 vCPUs (Intel Xeon).", "DD-RSH-CAM single point, with a search for lower states, in our DFT code, 2 runs (64 atoms): 127 to 441 s each on 8 vCPUs (AMD EPYC, Intel Xeon).", "DD-RSH-CAM relaxation, with a search for lower states, in our DFT code, 10 runs (64 atoms): 52 to 1,732 s each on 8 vCPUs (AMD EPYC, Intel Xeon).", "DD-RSH-CAM band edges of the host in our DFT code (4 atoms): 6 s on 16 vCPUs (AMD EPYC).", "DD-RSH-CAM relaxation of the host's own cell in our DFT code (4 atoms): 20 s on 8 vCPUs (Intel Xeon).", "HSE06 single point of a reference in our DFT code, 2 runs (2 atoms): 5 to 8 s each on 8 vCPUs (AMD EPYC).", "r²SCAN single point, with a search for lower states, in our DFT code, 5 runs (64 atoms): 32 to 109 s each on 8 vCPUs (AMD EPYC, Intel Xeon).", "r²SCAN single point of a reference in our DFT code, 2 runs (2 atoms): 3 to 4 s each on 8 vCPUs (AMD EPYC).", "G₀W₀ of the host in our DFT code (4 atoms): 4 s on 16 vCPUs (AMD EPYC).", "G₀W₀ of a doped supercell in our DFT code, 3 runs (64 atoms): 21 to 62 s each on 16 vCPUs (AMD EPYC, Intel Xeon)."]}